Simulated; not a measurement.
{"formula": "Zr3NbFe4", "space_group": "P4/mmm", "property": "altermagnetism and spin splitting", "method": {"name": "r²SCAN", "program": "dft", "known_error": "Its classing of a given order agreed with a second analysis for all 137 antiferromagnets in our tests, so it is as sure as the calculated order and structure."}, "notes": ["In the calculated order, spins are parallel out to 2.93 Å, and opposed in half of the Fe1–Fe1 pairs at 3.14 Å and in half of the Fe2–Fe2 pairs at 3.14 Å. An element's sites are numbered as they come in the structure. The real crystal's pattern can be another.", "The remaining notes are on the crystal's structure and ground state.", "r²SCAN puts the magnetic metals Cr, Fe and Co too low in energy beside many of their compounds, so one that has been made can seem unstable, most of all where that element is among its competing phases.", "r²SCAN can give a metal moments that are too large, or that the real one lacks, and can choose the wrong order."], "caution": "The crystal's structure or ground state is in some doubt; see the notes after the results.", "structure": {"cell": {"a": 3.14, "c": 12.765}, "sites": [["Zr", "1a", 0, 0, 0], ["Zr", "2g", 0, 0, 0.2517], ["Nb", "1b", 0, 0, 0.5], ["Fe", "2h", 0.5, 0.5, 0.127], ["Fe", "2h", 0.5, 0.5, 0.3853]], "relaxed_in": "r²SCAN", "starting_structure": "a guess, made by putting other elements into a known structure and scaling its cell"}, "values": {"is_altermagnet": false, "largest_spin_moment_within_a_sphere_μB": 1.67}, "ground_state": {"method": "r²SCAN", "program": "dft", "energy_above_hull_meV_per_atom": 142, "magnetic_order": "antiferromagnetic", "kind_of_order_is_decided_in_this_method": false}, "notes_on_the_results": {"notes": ["It isn't an altermagnet, since a translation takes one spin's atoms to the other's, which makes the two spins' bands the same at every k-point. None of the orders that were searched is one.", "The remaining notes are on the crystal's structure and ground state.", "The magnetic order is undecided, since the lowest states are too close to rank with confidence.", "In its magnetic order, a distortion strains the crystal by up to 1.0%, which is averaged out in the structure that is given."]}}